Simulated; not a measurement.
{"formula": "Ho2Cu2In", "space_group": "P4/mbm", "property": "thermal expansion", "method": {"name": "the quasi-harmonic approximation to first order (Grüneisen's relation), by finite displacements in r²SCAN", "program": "Our DFT code for the forces and stresses, with our own scripts for the phonons and their sums", "known_error": "In our test of r²SCAN on 24 metals, mostly elements, the mean coefficient near 300 K was typically 10% from the measured one, and nine in ten were within 27%, while along an axis r²SCAN and PBEsol differed by up to 7 × 10⁻⁶/K in seven metals, and by 17 in a layered one."}, "notes": ["The phonons are frozen waves at 3 special wavevectors, in supercells of up to 40 atoms, with the crystal pulled and pushed by up to 0.8%.", "The modes and the stiffness are kept as at 0 K, so above 300 K a real crystal's coefficient usually rises further than these do.", "The full quasi-harmonic approximation, which lets the crystal soften as it swells, is no surer than the first order. Here the full approximation takes each frequency as a straight line in the strain. In our test on seven cubic crystals, a fifth to a third of its rise over the first-order value came from that simplification.", "In our test, a finer set of wavevectors typically moved the Grüneisen parameter of a group of modes by under 0.1, but by up to 0.4, and its mean frequency by up to 6%.", "The listed modes are at the volume of 0 K, and their Grüneisen parameters are for pressure from all sides. A single mode's is less sure than a group's, above all at a low frequency.", "In a metal the axes are much less sure than their mean.", "Left out are defects, melting and other changes of phase, and any anharmonicity beyond the modes' shift with strain.", "A mean coefficient is over the directions, and at one temperature unless a range is named. The bulk moduli are Reuss's bound. Those at 0 and 300 K are the static lattice's at those temperatures' volumes, so they have only the softening that comes from swelling. The modes are grouped by frequency, and their Grüneisen parameters are weighted by heat capacity. Those, the thermal pressures and any compliances are at the volume of 0 K with zero-point motion, and the mean coefficient is the thermal pressure over three times the modulus there.", "Wavevectors q are in the reciprocal axes of the conventional cell.", "Our tests of these vibrations against measurement had no crystal with a partly filled 4f shell in the core.", "The remaining notes are on the crystal's structure and ground state.", "Ho is calculated as trivalent, with its 4f electrons held in the core, so their moment and levels are left out. Its PAW file is pslibrary's, regenerated with an added f projector that was set by agreement with VASP."], "caution": "Some of these results are doubtful; see the notes after them.", "structure": {"cell": {"a": 7.451, "c": 3.692}, "sites": [["Ho", "4g", 0.1721, 0.6721, 0], ["Cu", "4h", 0.3799, 0.8799, 0.5], ["In", "2b", 0, 0, 0.5]], "relaxed_in": "r²SCAN", "starting_structure": "a calculated one from the Open Quantum Materials Database"}, "values": {"mean_linear_expansion_at_300_K_1e-6_per_K": 13.4, "expansion_by_axis_at_300_K_1e-6_per_K": {"a": 12.5, "b": 12.5, "c": 15.4}, "thermal_pressure_by_axis_at_300_K_MPa_per_K": {"a": 3.2, "b": 3.2, "c": 3.2}, "compliances_at_0_K_per_TPa": {"S11 + S12": 9.36, "S13": -5.57, "S33": 16.2}, "mean_linear_expansion_by_temperature_1e-6_per_K": {"100 K": 10.9, "200 K": 13.0, "300 K": 13.4, "400 K": 13.7, "500 K": 13.8, "700 K": 14.0, "1000 K": 14.2, "1300 K": null}, "mean_linear_expansion_from_300_to_1000_K_1e-6_per_K": 13.9, "fully_quasi_harmonic_expansion_at_300_K_1e-6_per_K": 14.4, "electrons_part_of_expansion_1e-6_per_K": 0.2, "mean_gruneisen_parameter_at_300_K": 1.6, "mean_frequency_by_third_of_the_modes_cm-1": {"lowest": 67, "middle": 110, "highest": 150}, "gruneisen_parameter_by_third_of_the_modes": {"lowest": 1.3, "middle": 1.7, "highest": 1.8}, "part_of_mean_expansion_by_third_of_the_modes_1e-6_per_K": {"lowest": 3.7, "middle": 4.7, "highest": 4.8}, "thermal_pressure_at_300_K_MPa_per_K": 3.2, "zero_point_swelling_percent_of_volume": 0.33, "volume_at_300_K_Å3_per_atom": 20.76, "density_at_300_K_g_per_cm3": 9.15, "static_bulk_modulus_GPa": 80, "bulk_modulus_at_0_K_GPa": 79, "bulk_modulus_at_300_K_GPa": 77, "heat_capacity_at_constant_pressure_at_300_K_J_per_K_mol_atoms": 25.3, "specific_heat_at_300_K_J_per_g_K": 0.221, "electrons_part_of_heat_capacity_J_per_K_mol_atoms": 0.5, "calculated_wavevectors": [{"at": "X", "percent_of_zone": 25.0, "modes_as_cm-1_and_gruneisen_parameter": [[44, 1.4], [44, 1.4], [48, 1.3], [48, 1.3], [63, 1.8], [63, 1.8], [74, 1.8], [74, 1.8], [85, 1.6], [85, 1.6], [92, 1.6], [92, 1.6], [94, 1.6], [94, 1.6], [110, 1.6], [110, 1.6], [122, 2.0], [122, 2.0], [135, 1.9], [135, 1.9], [140, 1.6], [140, 1.6], [142, 1.8], [142, 1.8], [143, 1.8], [143, 1.8], [148, 1.9], [148, 1.9], [185, 1.53], [185, 1.53]]}, {"at": "q = (1/2, 0, 1/4)", "percent_of_zone": 50.0, "modes_as_cm-1_and_gruneisen_parameter": [[45, 0.9], [45, 0.9], [63, 1.5], [63, 1.5], [72, 1.6], [72, 1.6], [82, 1.2], [82, 1.2], [86, 1.6], [86, 1.6], [95, 1.8], [95, 1.8], [98, 1.6], [98, 1.6], [114, 1.7], [114, 1.7], [118, 1.6], [118, 1.6], [131, 1.8], [131, 1.8], [133, 1.7], [133, 1.7], [139, 1.9], [139, 1.9], [143, 1.9], [143, 1.9], [150, 2.0], [150, 2.0], [184, 1.54], [184, 1.54]]}, {"at": "R", "percent_of_zone": 25.0, "modes_as_cm-1_and_gruneisen_parameter": [[45, 0.5], [45, 0.5], [58, -0.3], [58, -0.3], [73, 1.4], [73, 1.4], [78, 1.8], [78, 1.8], [89, 1.6], [89, 1.6], [92, 1.3], [92, 1.3], [99, 1.9], [99, 1.9], [108, 1.7], [108, 1.7], [117, 1.7], [117, 1.7], [127, 1.8], [127, 1.8], [130, 1.9], [130, 1.9], [139, 1.9], [139, 1.9], [142, 2.1], [142, 2.1], [144, 2.0], [144, 2.0], [183, 1.58], [183, 1.58]]}]}, "ground_state": {"method": "r²SCAN", "program": "our DFT code", "energy_above_hull_meV_per_atom": 0, "magnetic_order_without_4f_moments": "none"}, "notes_on_the_results": {"notes": ["The wavevectors were chosen by the learned potential PET-OMat, which gives 13.3 × 10⁻⁶/K for the mean coefficient at 300 K, on a structure that the potential relaxed and DFT didn't. In our tests such a set typically missed a denser one's mean coefficient by 1%, and one time in ten by 4%, and an axis by three times as much.", "By 1300 K its length along an axis has changed by over 1.7%, beyond which this first-order theory isn't trusted. At face value, and if the crystal stays solid, its mean coefficient is 14.3 × 10⁻⁶/K at 1300 K, which isn't counted as a result.", "Modes with a negative Grüneisen parameter cancel under 1% of what the rest adds to the mean coefficient.", "In DFT the crystal has no imaginary mode at the wavevectors that were calculated for these numbers, near the volume that zero-point motion gives it. The electrons are smeared by 0.25 eV, which can hide an instability that comes from states near the Fermi level. The crystal is stable throughout the zone in the learned potential PET-OMat, on a structure that the potential relaxed and DFT didn't.", "The expansion and the heat capacity lack the part of the 4f electrons that are held in the core.", "A separate calculation of its harmonic spectrum, by frozen waves, found no imaginary mode at its own wavevectors."]}, "run_times": {"this_property": ["The learned potential PET-OMat, relaxation, and quasi-harmonic phonons in supercells (10-atom unit cell): 53 s on 4 vCPUs (Intel Xeon).", "Our DFT code, r²SCAN single point, 14 runs (10 atoms, 300 k-points): 22 to 49 s each on 4 vCPUs (Intel Xeon), summing to 7.2 min.", "Our DFT code, r²SCAN single point, 52 runs: from 26 s (20 atoms, 72 k-points) to 6.8 min (40 atoms, 40 k-points) on 16 vCPUs, summing to 80 min.", "Together these used 22 vCPU-hours."]}}